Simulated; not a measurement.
{"formula": "SrVF4", "space_group": "C2/c", "property": "magnetic ordering temperature, exchange couplings and magnons", "method": {"name": "r²SCAN+U (U = 1 eV on V) fit to collinear orders' energies, with a classical Monte Carlo", "program": "The DFT code and UppASD 6.0.2", "known_error": "On oxides and fluorides with a U it was mostly too low, and came within a quarter of the measured ordering temperature for 7 of 9 in our first test but only 1 of 11 in a second, where it gave 0.1 to 2 times the measured one, and it was far too high for a ferromagnetic iodide."}, "notes": ["The couplings are from the energies of collinear orders, with the relaxed crystal held. 16 runs were made, in cells of up to 24 atoms. The k-meshes have 30 to 60 points.", "The magnons are from linear spin-wave theory without anisotropy.", "The Curie–Weiss temperature is much rougher than an ordering temperature, and can have the wrong sign where couplings compete.", "A coupling's neighbours are the number of such pairs that an atom of its first site has, on average.", "With the same couplings, quantum spins S would have mean-field and Curie–Weiss temperatures (S + 1)/S times as large as these classical ones.", "With a U the couplings and magnons may still be too strong. Classical spins order too low, which can hide that in the temperature.", "The remaining notes are on the crystal's structure and ground state.", "In our tests on five chlorides and bromides, the gap in r²SCAN with a U was up to 1.5 eV too narrow. We have tested no fluoride, whose gap may be several eV too narrow.", "r²SCAN+U can choose the wrong magnetic order, or give one to a crystal that really has none."], "caution": "Some of these results are doubtful; see the notes after them.", "structure": {"cell": {"a": 7.258, "b": 11.291, "c": 5.36, "beta": 127.47}, "sites": [["Sr", "4e", 0, 0.1393, 0.25], ["V", "4e", 0, 0.5783, 0.25], ["F", "8f", 0.1463, 0.2948, 0.6485], ["F", "8f", 0.234, 0.4651, 0.235]], "relaxed_in": "r²SCAN+U (U = 1 eV on V)", "starting_structure": "a calculated one from the Alexandria database"}, "values": {"neel_temperature_K": null, "mean_field_temperature_K": 64, "curie_weiss_temperature_K": -64, "model_keeps_the_order": true, "magnon_bandwidth_meV": 11, "fastest_magnon_speed_km_per_s": 4.5, "slowest_magnon_speed_km_per_s": 0.12, "mean_spins_with_what_they_induce_μB": {"V": 3.0}, "chief_couplings": [{"pair": "V–V", "distance_Å": 3.21, "neighbours": 2, "spins": "opposed", "J_meV": -8.2}, {"pair": "V–V", "distance_Å": 4.85, "neighbours": 2, "spins": "opposed", "J_meV": -0.04}, {"pair": "V–V", "distance_Å": 5.36, "neighbours": 2, "spins": "parallel", "J_meV": 0.01}, {"pair": "V–V", "distance_Å": 6.27, "neighbours": 2, "spins": "opposed", "J_meV": 0.01}, {"pair": "V–V", "distance_Å": 6.71, "neighbours": 4, "spins": "parallel", "J_meV": 0.01}, {"pair": "V–V", "distance_Å": 6.87, "neighbours": 2, "spins": "opposed", "J_meV": 0.01}]}, "ground_state": {"method": "r²SCAN+U", "program": "dft", "energy_above_hull_meV_per_atom": 60, "magnetic_order": "antiferromagnetic"}, "notes_on_the_results": {"notes": ["They are fitted to E = −Σ J e·e over pairs of unit vectors, so a positive J favours parallel spins. There are 7 couplings, out to 6.9 Å, which take in those of longer bonds. Of the couplings, 1 is too small to tell from none, and taken as none. The fit misses the energies by 0.00 meV per spin, where those energies span 17 meV per spin.", "All of one atom's couplings add up to: V +16.6 meV. In such a sum each counts as positive where it favours this order. In the model, parallel spins lie 17 meV per spin above this order, with the structure held.", "In the model this order is stable against every small turn, so no spiral, canting or other order lies lower.", "In a classical Monte Carlo (UppASD) it orders at 5.6 K, against 64 K in mean field. Its couplings of over a twentieth of the strongest join the spins only into chains. The Monte Carlo's figure then rests on what little holds the order together, and on the shape of the sample that was simulated, so it isn't given as a value. Whether and where the real crystal orders would also depend on quantum fluctuations and on the anisotropy, which is left out."]}, "run_times": {"this_property": ["r²SCAN+U single point, 5 runs (spin-polarised): from 15 s (12 atoms, 60 k-points) to 41 s (24 atoms, 30 k-points) on 4 vCPUs (AMD EPYC), summing to 2.1 min.", "r²SCAN+U single point, 11 runs (24 atoms, spin-polarised): from 8 s (32 k-points) to 13 s (30 k-points) on 16 vCPUs (AMD EPYC), summing to 1.9 min.", "UppASD, classical Heisenberg Monte Carlo temperature scan with the model's ground state and spin waves (2 spins and 14 couplings per cell, supercells of some thousands of spins): 20 s on 16 vCPUs (AMD EPYC).", "Together these used 44 vCPU-minutes."]}}